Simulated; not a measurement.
{"formula": "Cs2SnTe4", "space_group": "Pnma", "property": "effective masses", "method": {"name": "r²SCAN+rVV10 without spin–orbit coupling or phonons, as the bare bands' conductivity masses, averaged over each edge's carriers at 300 K", "program": "The DFT code and BoltzTraP2 26.3.1", "known_error": "In our tests against HSE06 with spin–orbit coupling, r²SCAN's mean masses were 8% off for the electrons of 12 semiconductors and 13% off for the holes of nine, which were mostly too light."}, "notes": ["A carrier's mass is the harmonic mean over directions.", "The distance to the next band is the least at one k-point, among the states within 0.1 eV of the edge.", "Spin–orbit coupling on its heavy atoms can change the masses markedly.", "Coordinates of k are in the reciprocal axes of the conventional cell.", "The remaining notes are on the crystal's structure and ground state.", "Without spin–orbit coupling, a narrow gap in r²SCAN+rVV10 of a compound of Sb, Te, Hg or Tl can be too wide as well as too narrow."], "structure": {"cell": {"a": 12.581, "b": 11.889, "c": 7.771}, "sites": [["Cs", "8d", 0.1434, 0.055, 0.1028], ["Sn", "4c", 0.4372, 0.25, 0.9989], ["Te", "4c", 0.2747, 0.25, 0.7596], ["Te", "4c", 0.3777, 0.25, 0.3372], ["Te", "8d", 0.0732, 0.0695, 0.5897]], "relaxed_in": "r²SCAN+rVV10", "starting_structure": "a calculated one from the Materials Project"}, "values": {"electron_mass_mₑ": 0.7, "electron_masses_by_direction_mₑ": {"along b": 0.61, "along a": 0.65, "along c": 0.88}, "electron_density_of_states_mass_mₑ": 0.98, "effective_density_of_conduction_states_at_300_K_per_cm3": 2.4e+19, "conduction_bottom_at": "near k = (0, 0, 0.15)", "distance_to_the_next_conduction_band_eV": 0.27, "hole_mass_mₑ": 1.3, "hole_masses_by_direction_mₑ": {"along c": 0.56, "along a": 3.2, "along b": 4.6}, "hole_density_of_states_mass_mₑ": 2.4, "effective_density_of_valence_states_at_300_K_per_cm3": 9.1e+19, "valence_top_at": "Γ", "distance_to_the_next_valence_band_eV": 0.0}, "ground_state": {"method": "r²SCAN+rVV10", "program": "dft", "energy_above_hull_meV_per_atom": 0, "magnetic_order": "none"}, "run_times": {"this_property": ["r²SCAN+rVV10 single point with band energies, 7 runs (28 atoms, 24 k-points): from 19 s (bands at 2 k-points) to 2.5 min (bands at 320 k-points) on 16 vCPUs (AMD EPYC), summing to 8.8 min.", "BoltzTraP2, band interpolation and Boltzmann transport (28 atoms, 10 bands, 376 irreducible k-points): 5 s on 4 vCPUs (Intel Xeon).", "Together these used 2.4 vCPU-hours."]}}